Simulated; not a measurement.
{"formula": "HfMn6Si6", "space_group": "P6/mmm", "property": "orbital make-up of the electronic states", "method": {"name": "r²SCAN, with Löwdin's projections of the states", "program": "our DFT code", "known_error": "In our tests on 61 crystals, our DFT code and VASP agreed within 0.05 eV on a centre and 1 point on a share nine times in ten, but another choice of orbitals often changes a share by 10 to 60% of itself, and typically moves a centre by 0.1 eV, or by 0.3 for an early metal's d and 0.7 for a metal's p."}, "notes": ["Our DFT code projects the states on free atoms' orbitals, made orthogonal by Löwdin's method, and our own script averages over energy, so counts and shares are approximate.", "A shell's centre is the mean energy of the middle 80% of its filled states, over all its element's atoms, and its marks are the means around their 10% and 90% points. Its count includes its share of the bonds, so a formally empty shell has one too.", "Energies are from the Fermi level, and states are counted down to −12 eV, or −17 for Hf 5d and Si 3p. A shell may have gaps between its marks, so its centre is a mean and needn't be a level. Weight in a distant band can pull a mark far out, and the centre too.", "Densities of states are of both spins, and are converged to about 5%, except beside narrow peaks and in dips. Those at the Fermi level are averaged over about 0.1 eV, so beside a steep edge they take in its tail.", "The rest of the states lies in shells that aren't named, such as most elements' outer s, or in no orbital, as between the atoms. Most metals' empty p shells aren't projected on, so their neighbours' counts and shares take in part of that weight.", "These states are calculated without spin–orbit coupling, which would split Hf 5d.", "The remaining notes are on the crystal's structure and ground state.", "r²SCAN can give a metal moments that are too large, or that the real one lacks, and can choose the wrong order."], "values": {"filled_shells": {"Hf 5d": {"electrons_per_atom": 3.3, "centre_eV": -3.23, "lower_mark_eV": -7.9, "upper_mark_eV": -0.9}, "Mn 3d": {"electrons_per_atom": 6.0, "centre_eV": -2.3, "lower_mark_eV": -4.8, "upper_mark_eV": -0.8}, "Si 3p": {"electrons_per_atom": 2.9, "centre_eV": -4.1, "lower_mark_eV": -8.2, "upper_mark_eV": -1.5}}, "states_at_the_fermi_level_per_eV_per_atom": 0.21, "mean_states_per_eV_per_atom_in_ranges_from_the_fermi_level": {"−1.5 to 0 eV": 0.82, "−0.3 to 0 eV": 0.2, "0 to 0.3 eV": 0.34, "0 to 1.5 eV": 0.51}, "shares_at_the_fermi_level_percent": {"Mn 3d": 65, "Si 3p": 17, "Hf 5d": 11, "the rest": 8}, "states_at_the_fermi_level_per_eV_per_atom_of_its_element": {"Hf 5d": 0.29, "Mn 3d": 0.3, "Si 3p": 0.077}}, "structure": {"cell": {"a": 4.96, "c": 7.856}, "sites": [["Hf", "1a", 0, 0, 0], ["Mn", "6i", 0.5, 0, 0.2492], ["Si", "2c", "1/3", "2/3", 0], ["Si", "2d", "1/3", "2/3", 0.5], ["Si", "2e", 0, 0, 0.3453]], "relaxed_in": "r²SCAN", "starting_structure": "a calculated one, made by putting other elements into a structure from the Materials Project or the Crystallography Open Database and relaxing it with the learned potential PET-OMat"}, "ground_state": {"method": "r²SCAN", "program": "our DFT code", "energy_above_hull_meV_per_atom": 3, "magnetic_order": "antiferromagnetic"}, "notes_on_the_results": {"notes": ["Within 1.5 eV of the Fermi level the density of states, per eV and atom and averaged over about 0.1 eV, is highest (1.73) at −1.25 eV. It stays above half of that from −1.63 to −0.93 eV, which reaches beyond those 1.5 eV. Within 1.5 eV of the Fermi level it is lowest (0.20) at −0.25 eV."]}, "run_times": {"this_property": ["Our DFT code, r²SCAN single point with density of states (26 atoms, 192 k-points, 1,125-point k-mesh for the density of states, spin-polarised): 49 s on 16 vCPUs (AMD EPYC)."]}}